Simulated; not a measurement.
{"formula": "Li2PtGa", "space_group": "F-43m", "property": "relaxed structure and formation energy", "method": {"name": "r²SCAN", "program": "our DFT code", "known_error": "On alloys and other crystals with few anions or none in our tests, it missed measured formation enthalpies by 0.05 eV per atom and volumes by 1.5% on average. Its competing phases and elements may have used one too. Put on one zero, their energies agreed within 0.13 meV per atom in nine of ten, but about one magnetic run in fifty ended in another state."}, "notes": ["A learned potential took the relaxation's first steps, and DFT finished it. No distortion of lower symmetry was looked for, except any that an order of spins or orbitals brings, so the crystal may be unstable against one.", "The values with spin–orbit coupling rest on a further run, with no atom moved. All the others leave it out. In our tests on six compounds, our DFT code and VASP differed by 0.01 eV per atom on average in the coupling's effect on the formation energy.", "The hull is built from a list of measured and predicted phases of these elements, in the same method. Most of those were relaxed by a learned potential and then loosely by DFT, which in a few left the potential's cell as it was.", "In our tests the cohesive energies of 22 transition metals missed by 0.4 eV per atom on average, and a compound carries its elements' errors in proportion.", "The states at the Fermi level are averaged over about 0.1 eV.", "A label such as Li1 counts that element's sites, in the structure's order.", "The formation energy is relative to bcc Li, fcc Pt and α-Ga.", "Our list of phases has no other structure of this formula, so none was compared."], "structure": {"cell": {"a": 6.013}, "sites": [["Li", "4a", 0, 0, 0], ["Li", "4c", 0.25, 0.25, 0.25], ["Pt", "4b", 0.5, 0.5, 0.5], ["Ga", "4d", 0.75, 0.75, 0.75]], "relaxed_in": "r²SCAN", "before_relaxation": {"source": "a measured one from the Crystallography Open Database", "space_group": "F-43m", "cell": {"a": 6.069}, "sites": [["Li", "4a", 0, 0, 0], ["Li", "4c", 0.25, 0.25, 0.25], ["Pt", "4b", 0.5, 0.5, 0.5], ["Ga", "4d", 0.75, 0.75, 0.75]]}}, "values": {"formation_energy_eV_per_atom": -0.693, "energy_above_hull_meV_per_atom": 0, "cohesive_energy_eV_per_atom": 3.61, "band_gap_eV": 0.0, "states_at_fermi_level_per_eV_per_atom": 0.33, "unenhanced_sommerfeld_coefficient_mJ_per_K2_per_mol_of_atoms": 0.77, "density_g_per_cm3": 8.51, "volume_Å3_per_atom": 13.59, "magnetic_order": "none", "formation_energy_with_spin_orbit_eV_per_atom": -0.677, "band_gap_with_spin_orbit_eV": 0.0, "states_at_fermi_level_with_spin_orbit_per_eV_per_atom": 0.32, "dimensions_of_bonding": 3, "is_polar": false, "nearest_neighbours_Å": {"Li–Li": 2.6, "Pt–Ga": 2.6}, "neighbours": {"Li1": "4 Li at 2.60 Å, 4 Ga at 2.60 Å and 6 Pt at 3.01 Å", "Li2": "4 Li at 2.60 Å, 4 Pt at 2.60 Å and 6 Ga at 3.01 Å", "Pt": "4 Ga at 2.60 Å and 10 Li (4 at 2.60 and 6 at 3.01 Å)", "Ga": "4 Pt at 2.60 Å and 10 Li (4 at 2.60 and 6 at 3.01 Å)"}, "lowest_mixture_of_other_formulas": [{"formula": "Li3Pt2Ga2", "space_group": "R-3m", "share_of_atoms": 0.5, "formation_energy_eV_per_atom": -0.709, "structure_is_from": "Alexandria"}, {"formula": "Li5Pt2Ga", "space_group": "P-4m2", "share_of_atoms": 0.286, "formation_energy_eV_per_atom": -0.571, "structure_is_by_analogy": true}, {"formula": "Li3PtGa2", "space_group": "I4_1/amd", "share_of_atoms": 0.214, "formation_energy_eV_per_atom": -0.599, "structure_is_by_analogy": true}], "energy_above_that_mixture_meV_per_atom": -46}, "measured": ["Measured at an unlisted temperature: a = 6.069 Å (Czybulka et al., Journal of the Less-Common Metals 161, 303, 1990; COD 1527265). The relaxed volume is 2.7% smaller.", "Measured: volume 13.97 Å³/atom (diffraction)."], "notes_on_the_results": {"notes": ["The relaxed crystal is itself among the listed phases, one from the Materials Project, and the Materials Project or the COD lists a sample in its space group.", "No lower state came from starting with parallel or opposed spins."]}, "run_times": {"relaxation_and_ground_state": ["Our DFT code, r²SCAN single point, 6 runs: from 5 s (4 atoms, 8×8×8 k-mesh, light settings) to 10 s (8 atoms, 256 k-points, spin-polarised, light settings) on 4 vCPUs (AMD EPYC), summing to 42 s.", "Our DFT code, r²SCAN relaxation, 2 runs (4 atoms): 4 s (9×9×9 k-mesh, 2 steps) and 12 s (16×16×16 k-mesh, 4 steps) on 4 vCPUs (AMD EPYC).", "Our DFT code, r²SCAN single point with band energies (4 atoms, 9×9×9 k-mesh, bands at 145 k-points): 7 s on 4 vCPUs (AMD EPYC).", "Our DFT code, r²SCAN single point with density of states (4 atoms, 14×14×14 k-mesh): 7 s on 4 vCPUs (AMD EPYC).", "Our DFT code, r²SCAN+SOC single point with density of states (4 atoms, 14×14×14 k-mesh): 8 s on 16 vCPUs (AMD EPYC).", "Together these used 6.9 vCPU-minutes."]}}